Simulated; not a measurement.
{"formula": "K3Ce2NpSe6", "space_group": "C2/m", "property": "band gap", "method": {"name": "HSE06, without phonons or spin–orbit coupling", "program": "dft", "known_error": "We have no test on such magnets, and in our tests on four magnetic dioxides of actinides HSE06 missed the measured gap by 0.3 eV on average."}, "notes": ["The least direct gap is taken within one spin.", "Spin–orbit coupling, which is left out, splits a partly filled f shell, and may change this gap markedly.", "Coordinates of k are in the reciprocal axes of the conventional cell.", "The remaining notes are on the crystal's structure and ground state.", "r²SCAN leaves the 4f electron of trivalent Ce at the Fermi level, which can make an insulator a metal. A partly filled 4f shell has several states in r²SCAN, and a calculation can end in one that is up to 0.1 eV per atom above the lowest.", "A partly filled 5f shell has several states in r²SCAN, and a calculation can end in one that is up to 0.1 eV per atom above the lowest, with another gap and another ranking of the magnetic orders.", "The ground state's moments on neptunium are the spins alone, without the orbital moments that spin–orbit coupling brings. The real moments on neptunium, and their order, may be quite different, or they may vanish.", "r²SCAN puts the filled 5f levels of neptunium too high and the empty ones too low, so the real gap may be much wider than r²SCAN's.", "r²SCAN+rVV10 can choose the wrong magnetic order, or give one to a crystal that really has none."], "caution": "The crystal's structure or ground state is in some doubt; see the notes after the results.", "structure": {"cell": {"a": 7.533, "b": 13.048, "c": 7.938, "beta": 108.44}, "sites": [["K", "2a", 0, 0, 0], ["K", "4g", 0, 0.3326, 0], ["Ce", "4h", 0, 0.1666, 0.5], ["Np", "2d", 0, 0.5, 0.5], ["Se", "4i", 0.2408, 0, 0.7131], ["Se", "8j", 0.2361, 0.3348, 0.713]], "relaxed_in": "r²SCAN+rVV10", "starting_structure": "a calculated one from the Alexandria database"}, "values": {"band_gap_eV": 2.05, "gap_type": "indirect", "valence_top_at": "Γ", "conduction_bottom_at": "zone-boundary point k = (0, 1, 0)", "least_direct_gap_eV": 2.29, "least_direct_gap_at": "zone-boundary point k = (0.5, 0.5, −0.5)", "band_gap_with_spin_orbit_eV": null}, "ground_state": {"method": "r²SCAN+rVV10", "program": "dft", "energy_above_hull_meV_per_atom": 0, "band_gap_eV": 0.85, "band_gap_with_spin_orbit_eV": 0.79, "magnetic_order": "ferromagnetic", "kind_of_order_is_decided_in_this_method": false}, "notes_on_the_results": {"notes": ["Both edges belong to the majority spin.", "HSE06 with spin–orbit coupling isn't set up here for magnets. The change that the coupling makes in r²SCAN+rVV10 would leave a gap of 1.99 eV, but what it does to this partly filled shell there needn't hold in HSE06.", "The remaining notes are on the crystal's structure and ground state.", "The magnetic order is undecided, since the lowest states are too close to rank with confidence.", "The gap depends on the order: in r²SCAN+rVV10 and on the same k-points, another state, with opposed spins and no net moment, has a gap that is 0.05 eV wider."]}, "run_times": {"this_property": ["HSE06 single point with band energies, 2 runs (12 atoms, 3×3×3 k-mesh, bands at 6 k-points, spin-polarised): 5.8 to 30 min each on 16 vCPUs.", "PBEsol+U single point, 2 runs (12 atoms, 8 k-points, spin-polarised): 32 s to 4.9 min each on 4 vCPUs (Intel Xeon).", "PBEsol+U search for the lowest filling of the orbitals (12 atoms, 8 k-points, spin-polarised, light settings): 4.6 min on 4 vCPUs (Intel Xeon).", "Together these used 10 vCPU-hours."]}}